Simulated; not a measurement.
{"formula": "Zr6CN2", "space_group": "P-31m", "property": "magnetic ground state among collinear orders", "method": {"name": "r²SCAN", "program": "dft", "known_error": "On metals with no moment on V to Ni or in an f shell in our tests, it told rightly whether a magnet has a net moment or is an antiferromagnet in 4 of 7, gave moments to 7 of 18 that have no magnetic order, and made weak magnets' moments several times too large. Its competing phases and elements may have used one too. Put on one zero, their energies agreed within 0.13 meV per atom in nine of ten, but about one magnetic run in fifty ended in another state."}, "notes": ["The moments are spins alone, and a site's is that within a sphere whose radius is about 0.4 of its atom's shortest bond.", "The polarisation is averaged over about 0.1 eV."], "caution": "Some of these results are doubtful; see the notes after them.", "structure": {"cell": {"a": 5.704, "c": 5.323}, "sites": [["Zr", "6k", 0.3351, 0, 0.2391], ["C", "1a", 0, 0, 0], ["N", "2c", "1/3", "2/3", 0]], "relaxed_in": "r²SCAN", "starting_structure": "a calculated one from the Alexandria database"}, "values": {"magnetic_order": "ferromagnetic", "kind_of_order_is_decided_in_this_method": false, "net_moment_μB_per_formula_unit": 2.08, "magnetisation_T": 0.16, "site_moments_μB": {"Zr": 0.1, "C": 0.03}, "spin_polarisation_at_fermi_level_percent": 8, "list_of_orders": [{"order": "parallel spins", "energy_meV_per_magnetic_atom": 0}, {"order": "no moments", "energy_meV_per_magnetic_atom": 11.5}]}, "ground_state": {"method": "r²SCAN", "program": "dft", "energy_above_hull_meV_per_atom": 41}, "notes_on_the_results": {"notes": ["By their coarse meshes of k-points, the list's energies can be several meV off.", "The magnetic order is undecided, since a rougher run with opposed spins, which are slight within the atomic spheres, ended near or below parallel spins and wasn't followed up. The values are for the lowest of the other states. The pairs that N bridges at over 140° are Zr–N–Zr at 4.57 Å (180°). DFT often gives a metal weak moments that the real one lacks, so this one's may not be real.", "No state is clearly lower than this one, of those found from seven collinear starts. The list's distances and energies, per Zr, are from rougher runs with fewer k-points, on the structure relaxed from parallel spins. With the two compared states relaxed and with the full k-points, the best other state lies 11.4 meV per Zr higher. Most of the moment lies outside the spheres of the atoms that count as magnetic, so these energies aren't couplings between those atoms' spins. One rougher run, whose opposed spins are slight within the atomic spheres, ended 4.0 meV per Zr above parallel spins, and isn't counted among the other states. So their lead may be smaller."]}}